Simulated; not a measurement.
{"series": "B on In's site in different crystals", "what_changes": "the host, in order of its band gap", "about": "These values are gathered from the members' own records, and the series may have further members that aren't given here. A pair of members is compared in the methods that have both. The methods disagree on it if two put it in opposite orders, each by more than any stated margin, and it's otherwise too close to tell if one is within that margin. Signs are counted likewise. A percentage is null where the mean size is within the margin. Agreement between methods doesn't show that they're right.", "quantities": [{"quantity": "the donor level, at which it stops being positive, in eV below the conduction-band bottom", "methods_and_checks": ["Each member is one guest atom in a supercell at one k-point, corrected for the cell's size, and usually by a larger cell in r²SCAN, which in narrow gaps has four. With VASP its structures were searched for in PBEsol and relaxed in r²SCAN, with rVV10 where that is named. The hybrids HSE06 and DD-RSH-CAM, in our DFT code, start mainly from those and from each other's, and r²SCAN's levels are set against HSE06's band edges, so the three aren't independent. Spin–orbit coupling is left out. Where an element has several sites, members may be on different ones. A value that isn't settled is left out, and the members' own records have further doubts. On 104 measured levels r²SCAN was 14% of the gap off on average, which passed our mark. It missed on 3d metals on a site and in Ge. On 105 measured levels HSE06 was 13% of the gap off on average, which passed our mark. It missed on 3d metals on a site, on interstitials and in Ge. On 98 measured levels DD-RSH-CAM was 16% of the gap off on average, which passed our mark. It missed on 3d metals on a site, on interstitials, in Ge, on single acceptors, on interstitial hydrogen and on 3d metals. The tests of the method as it's run here weren't blind: the calculation, and our rules for which values count, were refined after results on those cases had been seen, though nothing was fitted to them. In earlier blind tests against measurement, all three passed our mark on hydrogen and missed it on single donors, and r²SCAN passed it on 3d metals and missed it on single acceptors. A level in the gap is never negative, so the tally of signs says nothing here."], "members": [{"member": "InSb (F-43m)", "note": "None was found in each method."}, {"member": "InAs (F-43m)", "note": "None was found in each method."}, {"member": "In3AlAs4 (P-43m)", "note": "None was found in each method."}, {"member": "InP (F-43m)", "note": "None was found in each method."}, {"member": "In2O3 (Ia-3)", "note": "It is (+2/0) in HSE06 and DD-RSH-CAM. It rests on a trapped carrier's orbital in r²SCAN.", "r²SCAN": 1.52, "HSE06": 1.45, "DD-RSH-CAM": 1.63}, {"member": "ZnInGaO4 (R3m)", "note": "It is (+2/0) in each method.", "r²SCAN": 2.38, "HSE06": 2.21, "DD-RSH-CAM": 2.54}, {"member": "InAl3As4 (P-43m)", "note": "None was found in each method."}, {"member": "InAlP2 (P-4m2)", "note": "None was found in each method."}, {"member": "InAl3P4 (P-43m)", "note": "None was found in each method."}, {"member": "InAl7N8 (Cm)", "note": "It rests on a trapped carrier's orbital in r²SCAN.", "r²SCAN": 3.66, "HSE06": 3.94, "DD-RSH-CAM": 3.87}], "agreement": {"margin": 0.05, "all methods": {"on_each_member's_sign": {"agree": 3, "disagree": 0}, "on_each_pair's_order": {"agree": 3, "disagree": 0}}, "HSE06 against r²SCAN": {"on_each_member's_sign": {"agree": 3, "disagree": 0}, "on_each_pair's_order": {"agree": 3, "disagree": 0}, "mean_difference": 0.0133, "mean_absolute_difference_as_percent_of_the_mean_size": 6.9, "mean_absolute_difference_in_changes_between_members_as_percent_of_their_mean_size": 21.0}, "DD-RSH-CAM against r²SCAN": {"on_each_member's_sign": {"agree": 3, "disagree": 0}, "on_each_pair's_order": {"agree": 3, "disagree": 0}, "mean_difference": 0.16, "mean_absolute_difference_as_percent_of_the_mean_size": 6.3, "mean_absolute_difference_in_changes_between_members_as_percent_of_their_mean_size": 4.7}}}, {"quantity": "formation energy from the elements at 0 K, with the Fermi level in mid-gap, in eV", "methods_and_checks": ["The guest comes from its element at 0 K, and any atom that it replaces returns to its own, so no compound limits their chemical potentials. The Fermi level is in the middle of HSE06's gap, and each method has its own lowest charge there. The elements have r²SCAN's structures and magnetic orders in each method, but for weak moments and moves worth under 0.05 eV, and any change that r²SCAN found in a larger supercell is added in each. Unless it's noted otherwise, the r²SCAN and rev-vdW-DF2 values are VASP's, shifted by our DFT code's difference from it on single points in r²SCAN. The HSE06 value comes from the same code and supercells as its levels, with no dispersion forces. The rev-vdW-DF2 value comes from single points in VASP on r²SCAN's structures and spins, at each charge within 0.5 eV of the lowest in r²SCAN. HSE06's and rev-vdW-DF2's formation energies haven't been checked against measurements."], "members": [{"member": "InSb (F-43m)", "r²SCAN+rVV10": 2.31, "HSE06": 2.33, "rev-vdW-DF2": 1.76}, {"member": "InAs (F-43m)", "r²SCAN+rVV10": 2.13, "HSE06": 2.08, "rev-vdW-DF2": 1.45}, {"member": "In3AlAs4 (P-43m)", "r²SCAN+rVV10": 2.01, "HSE06": 1.93, "rev-vdW-DF2": 1.34}, {"member": "InP (F-43m)", "r²SCAN+rVV10": 1.76, "HSE06": 1.75, "rev-vdW-DF2": 1.13}, {"member": "In2O3 (Ia-3)", "r²SCAN": 0.55, "HSE06": 0.12, "rev-vdW-DF2": 0.14}, {"member": "ZnInGaO4 (R3m)", "r²SCAN": 0.8, "HSE06": 0.4, "rev-vdW-DF2": 0.39}, {"member": "InAl3As4 (P-43m)", "r²SCAN": 1.77, "HSE06": 1.68, "rev-vdW-DF2": 1.15}, {"member": "InAlP2 (P-4m2)", "r²SCAN": 1.52, "HSE06": 1.49, "rev-vdW-DF2": 0.96}, {"member": "InAl3P4 (P-43m)", "r²SCAN": 1.3, "HSE06": 1.24, "rev-vdW-DF2": 0.76}, {"member": "InAl7N8 (Cm)", "r²SCAN": -1.3, "HSE06": -1.44, "rev-vdW-DF2": -1.88}], "agreement": {"margin": 0.1, "all methods": {"on_each_member's_sign": {"agree": 10, "disagree": 0}, "on_each_pair's_order": {"agree": 44, "disagree": 0, "too_close_to_tell": 1}}, "rev-vdW-DF2 against HSE06": {"on_each_member's_sign": {"agree": 10, "disagree": 0}, "on_each_pair's_order": {"agree": 44, "disagree": 0, "too_close_to_tell": 1}, "mean_difference": -0.438, "mean_absolute_difference_as_percent_of_the_mean_size": 30.6, "mean_absolute_difference_in_changes_between_members_as_percent_of_their_mean_size": 19.5}, "r²SCAN against HSE06": {"on_each_member's_sign": {"agree": 6, "disagree": 0}, "on_each_pair's_order": {"agree": 15, "disagree": 0}, "mean_difference": 0.192, "mean_absolute_difference_as_percent_of_the_mean_size": 18.1, "mean_absolute_difference_in_changes_between_members_as_percent_of_their_mean_size": 14.9}, "r²SCAN+rVV10 against HSE06": {"on_each_member's_sign": {"agree": 4, "disagree": 0}, "on_each_pair's_order": {"agree": 6, "disagree": 0}, "mean_difference": 0.03, "mean_absolute_difference_as_percent_of_the_mean_size": 2.0, "mean_absolute_difference_in_changes_between_members_as_percent_of_their_mean_size": 18.0}}}]}